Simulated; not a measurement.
{"film": "amorphous Al₃O₃N", "guest": "Co", "method": "Plane-wave PAW DFT in our DFT code, at Γ, in fixed periodic cells with one added atom of the guest. Many starts were proposed by a learned potential, and r²SCAN found every structure here, with a cutoff of 330 eV, coarse grids and a held total spin. Energies are single points at those structures, with a free spin and the program's search for lower electronic states, in r²SCAN, r²SCAN+rVV10 and PBEsol at 570 eV, and in HSE06 and DD-PBE0 at 510 eV. (The cutoffs are smooth, and the program's warnings quote their upper ends, 10% higher.) Another method may prefer another site, spin or path than r²SCAN's. DD-PBE0 is PBE0 with 1/ε∞ of exact exchange, here 0.31. A full shell with a wide gap was tested for a magnetic state only in r²SCAN. There is no spin–orbit coupling, and no thermal or zero-point term. A cell's highest filled and lowest empty Kohn–Sham levels are given where they lie at the guest, shifted for its images, which can put them outside the gap.", "cells": "The film is modelled by 6 periodic cells, with no surface, which were chosen from 12 for a low energy and a wide gap. First the learned potential PET-MAD-S 1.6 quenched them from the melt at a median rate of about 60 K/ps, with springs to keep hot anions from pairing. r²SCAN, in an earlier build of our DFT code, then aged each by keeping whichever of over 100 local disturbances lowered it, and r²SCAN+rVV10 relaxed it to zero stress. This record uses 2 of them.", "check_against_measurements": "We found no measured energy of solution or charge level to check these against. Ten ions' bonds in silica, two silicate glasses and As₂Se₃ were a mean of 3.7% from those in X-ray absorption, and mostly too long, which missed our mark of 3%. The measured ions have compensating charges nearby, which these lack, and six are in a glass of another composition.", "known_errors": "Cells scatter by a median 0.14 eV, and in 10 trials another seed's first search moved the stablest energy by a mean of 0.15 eV (each about 6% of a typical one), and at worst by 0.65 eV. In cells four times as large, 9 energies at charge +1 moved by a mean of 0.02 eV (about 1%), 16 at +2 by 0.10 eV (2%), and 10 at higher charges by 0.25 eV (5%), and at worst by 0.53 eV. About a tenth of charged sites have a potential that is centred away from the guest, and can be further off. VASP's r²SCAN, at the same structures, differed from 21 energies of solution by a mean of 0.04 eV (1.5%). A search twice as hard found a site over 0.1 eV lower for 16 of 81 charges, and ended that much higher for 3. Real films have rarer and deeper sites, and other defects, than a few small cells do, and their density may differ.", "film_alone": {"atoms_in_a_cell": {"Al": 48, "N": 16, "O": 48}, "density_g_per_cm3": 3.19, "r²SCAN_permittivity_at_Γ_as_a_median_of_three_cells": {"static": 8.93, "optical": 3.19}, "gap_at_Γ_eV": {"r²SCAN": 3.8, "r²SCAN+rVV10": 3.74, "PBEsol": 3.14, "HSE06": 4.7, "DD-PBE0": 5.99}}, "definitions": "An energy of solution is that of moving one atom from its own crystal (ferromagnetic hcp Co, relaxed in each semilocal method on a dense mesh), or from the vacuum, to the lowest site found in a cell. Any electrons go to or from the middle of that method's gap. A real contact sets another Fermi level, and each eV higher adds the charge × 1 eV, so a negative energy needn't mean that the metal dissolves. A charge is the whole cell's, and needn't be the guest's oxidation state. Its images are corrected by Kumagai and Oba's scheme. Charges from −1 to +3 were tried. A learned potential relaxed over 100 starts in a cell, in its voids and its bonds, and at each charge r²SCAN relaxed the lowest few and some others. In cell 1 r²SCAN also started from low sites found there for Zn. The guest replaces no atom, so a slow reaction with the film could end lower. A charge has values only if r²SCAN leaves no loose electron, hole or spin in the film in at least half of the cells, though the film's own bonds may take up or give a pair of electrons. A level under 0 or over the gap lies in a band. Two of the film's atoms count as bonded up to 0.33 Å over their covalent radii's sum, unless both are Si, Ge, B or P and they share two or more N, O or C neighbours. A bond is listed as broken or made only if their distance also changes by over 0.5 Å, and a metal's contacts with metals, Si or Ge aren't listed.", "stablest_charge_at_mid-gap": {"r²SCAN": "+1", "r²SCAN+rVV10": "+1", "PBEsol": "+1", "HSE06": "+1", "DD-PBE0": "+1"}, "its_mean_energy_of_solution_eV": {"from_its_crystal": {"r²SCAN": 1.63, "r²SCAN+rVV10": 1.53, "PBEsol": 2.2}, "from_the_free_atom": {"r²SCAN": -3.0, "r²SCAN+rVV10": -3.36, "PBEsol": -3.62, "HSE06": -2.54, "DD-PBE0": -2.5}}, "references'_moments_μB": {"the_free_atom": 3.0, "an_atom_of_its_crystal": {"r²SCAN": 1.8, "r²SCAN+rVV10": 1.7, "PBEsol": 1.6}}, "mean_charge_levels_over_the_valence_edge_eV": {"r²SCAN": {"+3/+2": 0.4, "+2/+1": 1.22, "+1/0": 2.97, "0/−1": 3.55}, "r²SCAN+rVV10": {"+3/+2": 0.4, "+2/+1": 1.22, "+1/0": 2.96, "0/−1": 3.52}, "PBEsol": {"+3/+2": 0.5, "+2/+1": 0.98, "+1/0": 2.18, "0/−1": 3.46}, "HSE06": {"+3/+2": 0.72, "+2/+1": 2.07, "+1/0": 3.89, "0/−1": 4.18}, "DD-PBE0": {"+3/+2": 1.31, "+2/+1": 2.89, "+1/0": 4.74, "0/−1": 4.86}}, "methods_agree_on": {"the_stablest_charge": true, "the_sign_from_its_crystal": true, "the_sign_from_the_free_atom": true}, "by_charge": {"−1": {"mean_from_its_crystal_eV": {"r²SCAN": 4.34, "r²SCAN+rVV10": 4.28, "PBEsol": 4.7}, "mean_from_the_free_atom_eV": {"r²SCAN+rVV10": -0.62, "PBEsol": -1.12, "HSE06": 0.83, "DD-PBE0": 1.12}, "r²SCAN_lowest_sites": {"cell 2": {"from_its_crystal_eV": 4.2, "charge_correction_in_that_eV": 0.13, "film's_bonds_changed": {"broken": {"Al–O": 1}, "made": {"Al–O": 1}}, "neighbours_Å": "O 2.16, N 2.24, Al 2.46, Al 2.49, O 2.52, Al 2.52", "guest's_Bader_charge_e": -0.49, "cell's_moment_μB": 2.0, "guest's_Hirshfeld_moment_μB": 1.89, "highest_filled_level": {"over_the_film's_valence_edge_eV": 2.16, "share_on_the_guest": 0.77}, "lowest_empty_level": {"over_the_film's_valence_edge_eV": 4.28, "share_on_the_guest": 0.49}, "atoms_within_3.6_Å_of_the_guest_xyz": "O -0.32 0.01 -2.13; N 1.26 1.82 -0.38; Al 0.91 -2.19 0.68; Al -1.86 -1.31 1.01; O -1.64 1.89 -0.29; Al 2.47 0.42 -0.24; O -1.65 0.39 2.08; Al -1.33 -1.50 -1.93; N 2.43 -1.06 0.95; Al -0.18 2.93 -0.12; O -1.86 -2.51 -0.48; O -3.16 -0.36 0.22; Al 1.19 -0.07 -3.05; O 2.68 0.11 -1.98; Al -2.93 1.32 0.95; O 0.88 -0.15 3.39; Al -1.78 2.26 -2.07; Al 1.29 2.50 -2.19"}}}, "0": {"mean_from_its_crystal_eV": {"r²SCAN": 2.69, "r²SCAN+rVV10": 2.62, "PBEsol": 2.81}, "mean_from_the_free_atom_eV": {"r²SCAN": -1.94, "r²SCAN+rVV10": -2.27, "PBEsol": -3.01, "HSE06": -1.0, "DD-PBE0": -0.75}, "r²SCAN_lowest_sites": {"cell 1": {"film's_bonds_changed": {"broken": {"Al–N": 1, "Al–O": 1}}, "neighbours_Å": "O 1.85, N 1.89, Al 2.21", "guest's_Bader_charge_e": -0.04, "cell's_moment_μB": 1.0, "guest's_Hirshfeld_moment_μB": 1.12, "highest_filled_level": {"over_the_film's_valence_edge_eV": 2.4, "share_on_the_guest": 0.85}}, "cell 2": {"from_its_crystal_eV": 2.76, "film's_bonds_changed": {"broken": {"Al–O": 5, "Al–N": 1}, "made": {"Al–O": 5}}, "neighbours_Å": "O 1.92, N 1.93, Al 2.35", "guest's_Bader_charge_e": -0.09, "cell's_moment_μB": 1.0, "guest's_Hirshfeld_moment_μB": 1.21, "highest_filled_level": {"over_the_film's_valence_edge_eV": 1.95, "share_on_the_guest": 0.83}, "atoms_within_3.6_Å_of_the_guest_xyz": "O -1.76 0.12 0.75; N 1.14 -0.86 -1.30; Al 1.27 -0.41 1.93; Al -0.11 -2.21 -1.09; Al 0.78 0.52 -2.55; Al -2.71 -1.03 -0.28; O -1.73 -1.63 -1.74; Al -1.64 0.11 2.52; O -0.91 -3.02 0.36; N 0.37 2.28 -2.20; O 1.31 2.92 0.28; O -0.03 -0.10 3.25; O 1.41 -2.17 2.14; N 2.98 0.48 1.60; Al 2.44 2.24 1.41"}}}, "+1": {"mean_from_its_crystal_eV": {"r²SCAN": 1.63, "r²SCAN+rVV10": 1.53, "PBEsol": 2.2}, "mean_from_the_free_atom_eV": {"r²SCAN": -3.0, "r²SCAN+rVV10": -3.36, "PBEsol": -3.62, "HSE06": -2.54, "DD-PBE0": -2.5}, "r²SCAN_lowest_sites": {"cell 1": {"charge_correction_in_that_eV": 0.21, "film's_bonds_changed": {"broken": {"Al–O": 1}}, "neighbours_Å": "O 1.87, N 2.00, O 2.23, O 2.35, Al 2.43", "guest's_Bader_charge_e": 0.64, "cell's_moment_μB": 2.0, "guest's_Hirshfeld_moment_μB": 1.9, "highest_filled_level": {"over_the_film's_valence_edge_eV": 1.1, "share_on_the_guest": 0.86}, "atoms_within_3.6_Å_of_the_guest_xyz": "O -0.46 -1.15 -1.40; N 1.22 1.38 0.78; O -1.45 0.60 1.58; O 0.03 -1.62 1.70; Al 2.04 0.87 -1.00; Al -0.03 1.55 2.33; Al -1.75 -1.24 1.85; Al 0.81 -1.39 -2.59; O 2.23 -0.53 -2.10; Al -2.02 -1.99 -1.37; Al 1.14 3.04 -0.10; N -2.78 -1.76 0.32; N 1.52 2.42 -1.83; N -1.77 1.63 -2.50; O -0.49 3.42 -0.55; Al 1.41 -1.31 2.96; Al 0.73 -3.22 1.30"}, "cell 2": {"from_its_crystal_eV": 1.55, "charge_correction_in_that_eV": 0.22, "film's_bonds_changed": "none", "neighbours_Å": "O 2.12, N 2.13, O 2.27, O 2.35, O 2.46", "guest's_Bader_charge_e": 0.68, "cell's_moment_μB": 2.0, "guest's_Hirshfeld_moment_μB": 1.88, "highest_filled_level": {"over_the_film's_valence_edge_eV": 1.84, "share_on_the_guest": 0.87}}}}, "+2": {"mean_from_its_crystal_eV": {"r²SCAN": 2.31, "r²SCAN+rVV10": 2.19, "PBEsol": 2.79}, "mean_from_the_free_atom_eV": {"r²SCAN": -2.32, "r²SCAN+rVV10": -2.71, "PBEsol": -3.03, "HSE06": -2.25, "DD-PBE0": -2.39}, "r²SCAN_lowest_sites": {"cell 1": {"charge_correction_in_that_eV": 0.77, "film's_bonds_changed": {"broken": {"Al–O": 4, "Al–N": 2}, "made": {"Al–N": 1, "Al–O": 3}}, "guest's_Bader_charge_e": 1.09, "cell's_moment_μB": 3.0, "guest's_Hirshfeld_moment_μB": 2.46, "highest_filled_level": {"over_the_film's_valence_edge_eV": -0.44, "share_on_the_guest": 0.76}, "lowest_empty_level": {"over_the_film's_valence_edge_eV": 1.59, "share_on_the_guest": 0.82}, "atoms_within_3.6_Å_of_the_guest_xyz": "N 0.98 -1.56 0.52; O -1.49 -0.73 -0.98; O 1.04 -0.26 -1.73; N -0.31 1.56 1.61; O 2.17 0.92 0.23; Al 1.49 0.96 1.94; Al -1.88 -1.83 0.35; Al 2.49 -0.92 -0.47; Al 1.48 1.50 -1.72; Al -1.16 2.47 0.03; O 0.04 2.55 -1.25; O -1.50 -1.27 2.07; Al -0.35 -1.27 -2.68; Al -1.11 0.40 2.91; O -2.65 1.65 -0.44; Al 0.87 -2.18 2.20; Al 0.99 -3.07 -0.52; Al -2.63 0.52 -1.95; N 1.30 -0.55 3.08; O -1.25 0.31 -3.17; O -1.01 -3.38 0.19"}, "cell 2": {"from_its_crystal_eV": 1.83, "charge_correction_in_that_eV": 0.85, "film's_bonds_changed": {"broken": {"Al–O": 1, "Al–N": 1}, "made": {"Al–O": 2}}, "neighbours_Å": "N 1.90, O 2.12, O 2.15, O 2.19, O 2.25", "guest's_Bader_charge_e": 1.14, "cell's_moment_μB": 3.0, "guest's_Hirshfeld_moment_μB": 2.45, "highest_filled_level": {"over_the_film's_valence_edge_eV": 0.26, "share_on_the_guest": 0.73}, "lowest_empty_level": {"over_the_film's_valence_edge_eV": 2.11, "share_on_the_guest": 0.71}, "atoms_within_3.6_Å_of_the_guest_xyz": "N 1.31 1.35 -0.20; O -0.11 -0.31 -2.10; O -1.51 1.49 -0.40; O -1.07 -0.39 1.86; O -0.58 -2.16 -0.22; Al 2.59 0.05 -0.28; Al -0.01 2.60 -0.26; Al -1.83 -1.80 1.13; N 2.36 -1.48 0.85; Al -1.06 -1.80 -2.05; Al 1.01 -2.76 0.57; O -2.99 -0.89 0.19; Al -2.90 0.93 0.75; Al -1.64 1.90 -2.19; Al 1.38 -0.30 -3.05; O 2.87 -0.22 -2.02"}}}, "+3": {"mean_from_its_crystal_eV": {"r²SCAN": 3.81, "r²SCAN+rVV10": 3.66, "PBEsol": 3.86}, "mean_from_the_free_atom_eV": {"r²SCAN": -0.81, "r²SCAN+rVV10": -1.24, "PBEsol": -1.96, "HSE06": -0.62, "DD-PBE0": -0.71}, "r²SCAN_lowest_sites": {"cell 1": {"charge_correction_in_that_eV": 1.62, "film's_bonds_changed": {"broken": {"Al–N": 3, "Al–O": 1}, "made": {"Al–O": 2}}, "neighbours_Å": "O 1.77, N 1.78, N 1.93, O 1.95, Al 2.43", "guest's_Bader_charge_e": 1.23, "cell's_moment_μB": 2.0, "guest's_Hirshfeld_moment_μB": 1.67, "highest_filled_level": {"over_the_film's_valence_edge_eV": -0.98, "share_on_the_guest": 0.64}, "lowest_empty_level": {"over_the_film's_valence_edge_eV": 0.6, "share_on_the_guest": 0.72}}, "cell 2": {"from_its_crystal_eV": 3.63, "charge_correction_in_that_eV": 1.9, "film's_bonds_changed": {"broken": {"Al–O": 1, "Al–N": 1}, "made": {"Al–O": 2}}, "neighbours_Å": "N 1.83, O 2.02, O 2.12, O 2.14, O 2.17", "guest's_Bader_charge_e": 1.37, "cell's_moment_μB": 4.0, "guest's_Hirshfeld_moment_μB": 2.75, "lowest_empty_level": {"over_the_film's_valence_edge_eV": 0.14, "share_on_the_guest": 0.69}}}}}, "doubts": ["Some of these results are doubtful; see the notes after them."], "notes_on_the_results": {"doubts": ["At charge +2 in cell 1, the film ends 0.59 eV lower in r²SCAN once the guest is taken out again, and that gain isn't counted."]}, "run_times": ["the guest's starting places, by geometry alone, 2 runs: 14 to 28 s each on 4 vCPUs (Intel Xeon).", "relaxations with a learned potential, and not DFT, 20 runs (113 atoms): 6 to 19 s each on one shared H100.", "relaxations at each charge, in r²SCAN at the searches' cutoff, in our DFT code, 2 runs (113 atoms): 2,511 to 3,782 s each on 16 vCPUs (Intel Xeon 6975P-C).", "relaxations at each charge, in r²SCAN at the searches' cutoff, in our DFT code, 6 runs (113 atoms): 92 to 3,872 s each on 4 vCPUs (AMD EPYC 9755, Intel Xeon).", "single points in r²SCAN, then r²SCAN+rVV10, then PBEsol, with the search for lower states, in our DFT code, 12 runs (112 to 113 atoms): 37 to 404 s each on 8 vCPUs (AMD EPYC, AMD EPYC 9755).", "single points in HSE06, then DD-PBE0, with the search for lower states, in our DFT code, 2 runs (112 atoms): 12 to 13 s each on one H200.", "relaxations of the film with the guest taken out, in r²SCAN at the searches' cutoff, in our DFT code, 2 runs (112 atoms): 248 to 264 s each on 4 vCPUs (AMD EPYC 9755).", "single points in r²SCAN, with the search for lower states, in our DFT code, 2 runs (112 atoms): 90 to 134 s each on 8 vCPUs (AMD EPYC 9755).", "single points in HSE06, then DD-PBE0, with the search for lower states, in our DFT code, 10 runs (113 atoms): 31 to 74 s each on one H100.", "the free atom in r²SCAN, in our DFT code (1 atoms): 367 s on 8 vCPUs (AMD EPYC).", "the free atom in r²SCAN+rVV10, in our DFT code (1 atoms): 169 s on 8 vCPUs (AMD EPYC).", "the free atom in PBEsol, in our DFT code (1 atoms): 37 s on 8 vCPUs (AMD EPYC).", "the free atom in HSE06, in our DFT code (1 atoms): 197 s on 8 vCPUs (AMD EPYC).", "the free atom in DD-PBE0, in our DFT code (1 atoms): 167 s on 8 vCPUs (AMD EPYC).", "the guest's own crystal, relaxed in r²SCAN, in our DFT code (2 atoms): 24 s on 8 vCPUs (AMD EPYC).", "the guest's own crystal, relaxed in r²SCAN+rVV10, in our DFT code (2 atoms): 17 s on 8 vCPUs (AMD EPYC).", "the guest's own crystal, relaxed in PBEsol, in our DFT code (2 atoms): 10 s on 8 vCPUs (AMD EPYC)."]}